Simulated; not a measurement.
{"subject": "Diffusion of Ti along the (10-12)[1-210] symmetric tilt boundary of Ru (hcp)", "series": ["Solutes and the host's own atoms diffusing along the (10-12)[1-210] symmetric tilt boundary of Ru (hcp), in which the moving element changes", "Diffusion of Ti along grain boundaries of Ru (hcp), in which the boundary changes", "Diffusion of Ti along the (10-12)[1-210] symmetric tilt boundary of metals, in which the host changes"], "method": "Plane-wave PAW r²SCAN, at a cutoff of 450 eV, with no spin–orbit coupling, zero-point energy, tunnelling or entropy. The periodic cell has 128 sites and one defect, 8.3 Å from its images. Its size is fixed, as are the atoms at its second boundary, 12.7 Å away. The perfect crystal's cell has 96 sites, and meshes that are about as dense. A learned potential proposed the defect's forms and the hops between them, some of several atoms at once, within about 4.5 Å of the boundary. An optimiser of ours then relaxed on r²SCAN's forces the forms that might be lowest, and the forms and saddles of the lowest routes, aiming at 0.03 eV/Å, on 6 k-points and with a Gaussian smearing of 0.25 eV. Those runs had no spin. It passed by those of the host's hops that the potential, corrected by the case's DFT results, put about 0.3 eV or more under their route's top. Hops in which atoms pass from site to site in a ring round the cell were left out. Each relaxed hop was traced from end to end, in steps that move no atom by more than about 1 Å, so a short one may have no points but its ends and its top. No frequencies were calculated. Each energy is a single point on 36 k-points, with a search for lower electronic states, extrapolated from a smearing of 0.15 eV. There the program solves a few k-points and interpolates to the rest, and the search's trials take a coarser mesh. The other methods are such single points on r²SCAN's deciding structures, on 36 k-points, scaled to their own volume of Ru: PBEsol (360 eV, lengths × 0.9954) and RPBE (360 eV, lengths × 1.0116). Lengths, charges and moments are r²SCAN's. A route is a chain of hops that carries Ti on without end, at least partly along the named direction, and its migration barrier is its highest point over that defect's lowest form. A guest and its vacancy or extra atom travel together, within about half the cell's width, so routes on which they part are left out. Each activation energy counts from the lowest state in its own cell, so where the boundary binds the mover it can have a higher one than the crystal and still carry more. An activation energy adds the cost of forming that defect from the lowest state of Ti in the same cell, with the host's atoms taken from or given to the perfect crystal.", "known_errors": "In random cases without a gap, a second search, twice as hard and on another potential, changed the easiest direction's value by 0.03 eV on average (2% of the mean value), and by over 0.1 eV in 4 of 32, and the other direction's by 0.02 eV on average (1% of the mean value), and by over 0.1 eV in 3 of 32. In tests, mostly of metals' grain boundaries, a new search in a cell of about twice the area changed the easiest direction's value by 0.15 eV on average (8% of the mean value), and by over 0.1 eV in 7 of 12, and the other direction's by 0.13 eV on average (6% of the mean value), and by over 0.1 eV in 3 of 11. One ordered boundary or interface at 0 K isn't a real one, which is more disordered and has many routes.", "lab_check": "This sort missed its lab check, of activation energies in metals. Differences between guests in one metal were off by 0.41 eV, or 148% of their measured size. Differences between metals' self-diffusion were off by 0.50 eV, or 54% of their measured size. Most guests' measurements are of the triple product, which includes segregation, and were compared with the route's top over the guest in the perfect crystal. The median of three of our higher-energy boundaries stood for a polycrystal. Each was taken in its easiest direction, though a real polycrystal needs the harder ones too.", "clean_boundary": {"method": "r²SCAN", "crystal": "hcp", "disorientation_deg": 84.59, "energy_J_m2": 0.97, "excess_volume_A": 0.09, "work_of_separation_J_m2": 5.69, "roomiest_hole_radius_A": 1.89, "roomiest_hole_radius_in_the_bulk_A": 1.89, "repeat_in_coincidence_cells": 1, "found_by": "A search of 2,447 trials on interatomic potentials, ranked by the learned PET-MAD, varied the grains' slide, the boundary's number of atoms and its repeat, at the crystal's composition. r²SCAN relaxed the lowest candidates, and this is the lowest of those that ended soundly, or the simplest that ties with it."}, "doubts": ["Some of these results are doubtful; see the notes after them."], "in_the_perfect_crystal": [{"defect": "Ti on a site", "searched": {"PET-MAD": {"starts": 5, "forms": 1}, "r²SCAN": {"forms": 1}}, "forms": [{"form": "A", "Ti": {"neighbours_A": {"Ru": [2.66, 2.66, 2.66, 2.66, 2.66, 2.66, 2.72, 2.73, 2.73, 2.73, 2.73, 2.73]}, "next_atom_beyond_those_A": 3.77, "Voronoi_volume_A3": 13.8, "from_the_nearest_Ru_site_A": 0.0, "Bader_charge_e": 1.45}, "over_the_lowest_form_eV": {"r²SCAN": 0.0}}], "lowest_form_over_the_lowest_state_of_Ti_here_eV": {"r²SCAN": 0.0, "PBEsol": 0.0, "RPBE": 0.0}}, {"defect": "Ti in place of Ru, with one Ru vacancy", "searched": {"PET-MAD": {"starts": 40, "forms": 15, "paths": 51}, "r²SCAN": {"forms": 9, "paths": 2, "further_tops_looked_at": 6}}, "forms": [{"form": "A", "Ti": {"neighbours_A": {"Ru": [2.61, 2.61, 2.65, 2.65, 2.72, 2.72, 2.72, 2.75, 2.75, 2.78, 2.78]}, "next_atom_beyond_those_A": 3.67, "Voronoi_volume_A3": 15.2, "from_the_nearest_Ru_site_A": 0.13, "Bader_charge_e": 1.45}, "emptiest_Ru_site_before_it_was_emptied": {"neighbours_A": {"Ru": [2.64, 2.64, 2.64, 2.64, 2.64, 2.64, 2.7, 2.7, 2.7, 2.7, 2.7, 2.7]}, "next_atom_beyond_those_A": 3.78, "Voronoi_volume_A3": 13.5}, "nearest_atom_to_that_site_now_A": 2.51, "Ti_to_that_A": 2.51, "over_the_lowest_form_eV": {"r²SCAN": 0.0}}, {"form": "B", "Ti": {"neighbours_A": {"Ru": [2.62, 2.62, 2.65, 2.67, 2.67, 2.7, 2.71, 2.71, 2.76, 2.8, 2.87]}, "next_atom_beyond_those_A": 3.66, "Voronoi_volume_A3": 15.2, "from_the_nearest_Ru_site_A": 0.13, "Bader_charge_e": 1.44}, "emptiest_Ru_site_before_it_was_emptied": {"neighbours_A": {"Ru": [2.64, 2.64, 2.64, 2.64, 2.64, 2.64, 2.7, 2.7, 2.7, 2.7, 2.7, 2.7]}, "next_atom_beyond_those_A": 3.78, "Voronoi_volume_A3": 13.5}, "nearest_atom_to_that_site_now_A": 2.58, "Ti_to_that_A": 2.58, "over_the_lowest_form_eV": {"r²SCAN": 0.07}}, {"form": "C", "Ti": {"neighbours_A": {"Ru": [2.66, 2.66, 2.66, 2.66, 2.67, 2.67, 2.72, 2.72, 2.72, 2.72, 2.72, 2.73]}, "next_atom_beyond_those_A": 3.77, "Voronoi_volume_A3": 13.8, "from_the_nearest_Ru_site_A": 0.0, "Bader_charge_e": 1.46}, "emptiest_Ru_site_before_it_was_emptied": {"neighbours_A": {"Ru": [2.64, 2.64, 2.64, 2.64, 2.64, 2.64, 2.7, 2.7, 2.7, 2.7, 2.7, 2.7]}, "next_atom_beyond_those_A": 3.78, "Voronoi_volume_A3": 13.5}, "nearest_atom_to_that_site_now_A": 2.6, "Ti_to_that_A": 6.58, "over_the_lowest_form_eV": {"r²SCAN": 0.07}}, {"form": "D", "Ti": {"neighbours_A": {"Ru": [2.66, 2.66, 2.66, 2.66, 2.66, 2.66, 2.71, 2.71, 2.72, 2.72, 2.74, 2.74]}, "next_atom_beyond_those_A": 3.77, "Voronoi_volume_A3": 13.8, "from_the_nearest_Ru_site_A": 0.01, "Bader_charge_e": 1.45}, "emptiest_Ru_site_before_it_was_emptied": {"neighbours_A": {"Ru": [2.64, 2.64, 2.64, 2.64, 2.64, 2.64, 2.7, 2.7, 2.7, 2.7, 2.7, 2.7]}, "next_atom_beyond_those_A": 3.78, "Voronoi_volume_A3": 13.5}, "nearest_atom_to_that_site_now_A": 2.61, "Ti_to_that_A": 4.69, "over_the_lowest_form_eV": {"r²SCAN": 0.08}}], "lowest_form_over_the_lowest_state_of_Ti_here_eV": {"r²SCAN": 2.77, "PBEsol": 2.97, "RPBE": 2.6}, "main_hops": [{"hop": 1, "between_forms": ["A", "A"], "atoms_that_move_A": [["Ti", 2.38]], "Ti_at_the_top": {"neighbours_A": {"Ru": [2.43, 2.44, 2.44, 2.44]}, "next_atom_beyond_those_A": 2.99, "Voronoi_volume_A3": 17.2, "Bader_charge_e": 1.43}, "top_over_its_two_ends_eV": {"r²SCAN": [0.69, 0.69]}, "top_over_the_lowest_form_eV": {"r²SCAN": 0.69}}, {"hop": 2, "between_forms": ["A", "B"], "atoms_that_move_A": [["Ru", 2.65]], "Ru_at_the_top": {"neighbours_A": {"Ti": [2.38], "Ru": [2.44, 2.48, 2.5]}, "next_atom_beyond_those_A": 2.92, "Voronoi_volume_A3": 17.2, "Bader_charge_e": -0.14}, "top_over_its_two_ends_eV": {"r²SCAN": [2.29, 2.22]}, "top_over_the_lowest_form_eV": {"r²SCAN": 2.29}}], "lowest_route_in_any_direction": {"hops_in_a_repeat": 6, "repeat_A": 4.26, "highest_hop": 2, "migration_barrier_eV": {"r²SCAN": 2.29, "PBEsol": 2.35, "RPBE": 2.13}}}, {"defect": "Ti as an interstitial, or on a site beside an interstitial Ru atom", "not_calculated": "The learned potential put this defect's forms, and any routes that it found, over 1 eV above another's."}], "at_the_boundary": [{"defect": "Ti on a site", "searched": {"PET-MAD": {"starts": 22, "forms": 6}, "r²SCAN": {"forms": 2}}, "forms": [{"form": "A", "Ti": {"height_A": 0.0, "neighbours_A": {"Ru": [2.57, 2.68, 2.68, 2.74, 2.74, 2.74, 2.74, 2.92, 2.92, 2.92, 2.92, 2.95, 2.96]}, "next_atom_beyond_those_A": 3.72, "Voronoi_volume_A3": 15.1, "from_the_nearest_Ru_site_A": 0.03, "Bader_charge_e": 1.47}, "over_the_lowest_form_eV": {"r²SCAN": 0.0}}], "lowest_form_over_the_lowest_state_of_Ti_here_eV": {"r²SCAN": 0.0, "PBEsol": 0.0, "RPBE": 0.0}}, {"defect": "Ti in place of Ru, with one Ru vacancy", "searched": {"PET-MAD": {"starts": 122, "forms": 102, "paths": 330}, "r²SCAN": {"forms": 16, "paths": 14, "further_tops_looked_at": 9}}, "forms": [{"form": "A", "Ti": {"height_A": 0.0, "neighbours_A": {"Ru": [2.67, 2.67, 2.78, 2.78, 2.78, 2.79, 2.79, 2.79, 2.79, 2.79, 2.94, 2.94]}, "next_atom_beyond_those_A": 3.67, "Voronoi_volume_A3": 15.7, "from_the_nearest_Ru_site_A": 0.14, "Bader_charge_e": 1.46}, "emptiest_Ru_site_before_it_was_emptied": {"height_A": 0.0, "neighbours_A": {"Ru": [2.53, 2.53, 2.53, 2.53, 2.59, 2.64, 2.64, 2.64, 2.64, 2.7, 2.7]}, "next_atom_beyond_those_A": 3.55, "Voronoi_volume_A3": 12.9}, "nearest_atom_to_that_site_now_A": 2.44, "Ti_to_that_A": 2.45, "over_the_lowest_form_eV": {"r²SCAN": 0.0}}, {"form": "B", "Ti": {"height_A": 0.0, "neighbours_A": {"Ru": [2.48, 2.49, 2.56, 2.56, 2.59, 2.59, 2.65, 2.66, 2.66, 2.87]}, "next_atom_beyond_those_A": 3.48, "Voronoi_volume_A3": 13.7, "from_the_nearest_Ru_site_A": 0.09, "Bader_charge_e": 1.38}, "emptiest_Ru_site_before_it_was_emptied": {"height_A": 0.0, "neighbours_A": {"Ru": [2.53, 2.53, 2.53, 2.53, 2.59, 2.64, 2.64, 2.64, 2.64, 2.7, 2.7]}, "next_atom_beyond_those_A": 3.55, "Voronoi_volume_A3": 12.9}, "nearest_atom_to_that_site_now_A": 2.41, "Ti_to_that_A": 2.63, "over_the_lowest_form_eV": {"r²SCAN": 0.23}}, {"form": "C", "Ti": {"height_A": 1.72, "neighbours_A": {"Ru": [2.46, 2.58, 2.63, 2.73, 2.75, 2.77, 2.78, 2.78, 2.83, 2.86, 2.86]}, "next_atom_beyond_those_A": 3.55, "Voronoi_volume_A3": 15.4, "from_the_nearest_Ru_site_A": 0.26, "Bader_charge_e": 1.44}, "emptiest_Ru_site_before_it_was_emptied": {"height_A": 0.0, "neighbours_A": {"Ru": [2.53, 2.53, 2.53, 2.53, 2.59, 2.64, 2.64, 2.64, 2.64, 2.7, 2.7]}, "next_atom_beyond_those_A": 3.55, "Voronoi_volume_A3": 12.9}, "nearest_atom_to_that_site_now_A": 2.3, "Ti_to_that_A": 2.3, "over_the_lowest_form_eV": {"r²SCAN": 0.34}}, {"form": "D", "Ti": {"height_A": 0.0, "neighbours_A": {"Ru": [2.55, 2.68, 2.68, 2.71, 2.75, 2.75, 2.78, 2.88, 2.89, 2.9, 2.93, 2.96]}, "next_atom_beyond_those_A": 3.62, "Voronoi_volume_A3": 15.6, "from_the_nearest_Ru_site_A": 0.04, "Bader_charge_e": 1.46}, "emptiest_Ru_site_before_it_was_emptied": {"height_A": 1.95, "neighbours_A": {"Ru": [2.53, 2.53, 2.59, 2.6, 2.6, 2.67, 2.67, 2.7, 2.7, 2.81, 2.93, 2.93]}, "next_atom_beyond_those_A": 3.66, "Voronoi_volume_A3": 13.6}, "nearest_atom_to_that_site_now_A": 2.37, "Ti_to_that_A": 2.89, "over_the_lowest_form_eV": {"r²SCAN": 0.72}}, {"form": "E", "Ti": {"height_A": 0.27, "neighbours_A": {"Ru": [2.42, 2.57, 2.58, 2.59, 2.62, 2.67, 2.71, 2.77, 2.87, 2.9]}, "next_atom_beyond_those_A": 3.27, "Voronoi_volume_A3": 15.4, "from_the_nearest_Ru_site_A": 0.31, "Bader_charge_e": 1.42}, "emptiest_Ru_site_before_it_was_emptied": {"height_A": 1.95, "neighbours_A": {"Ru": [2.53, 2.53, 2.59, 2.6, 2.6, 2.67, 2.67, 2.7, 2.7, 2.81, 2.93, 2.93]}, "next_atom_beyond_those_A": 3.66, "Voronoi_volume_A3": 13.6}, "nearest_atom_to_that_site_now_A": 2.23, "Ti_to_that_A": 2.23, "over_the_lowest_form_eV": {"r²SCAN": 0.76}}, {"form": "F", "Ti": {"height_A": 1.91, "neighbours_A": {"Ru": [2.43, 2.53, 2.55, 2.56, 2.62, 2.76, 2.8, 2.82, 2.87, 2.88, 3.01]}, "next_atom_beyond_those_A": 3.45, "Voronoi_volume_A3": 14.6, "from_the_nearest_Ru_site_A": 0.15, "Bader_charge_e": 1.39}, "emptiest_Ru_site_before_it_was_emptied": {"height_A": 1.95, "neighbours_A": {"Ru": [2.53, 2.53, 2.59, 2.6, 2.6, 2.67, 2.67, 2.7, 2.7, 2.81, 2.93, 2.93]}, "next_atom_beyond_those_A": 3.66, "Voronoi_volume_A3": 13.6}, "nearest_atom_to_that_site_now_A": 2.39, "Ti_to_that_A": 2.67, "over_the_lowest_form_eV": {"r²SCAN": 0.82}}, {"form": "G", "Ti": {"height_A": 1.92, "neighbours_A": {"Ru": [2.51, 2.54, 2.58, 2.6, 2.62, 2.71, 2.74, 2.75, 2.76, 2.9, 2.92]}, "next_atom_beyond_those_A": 3.52, "Voronoi_volume_A3": 14.7, "from_the_nearest_Ru_site_A": 0.09, "Bader_charge_e": 1.42}, "emptiest_Ru_site_before_it_was_emptied": {"height_A": 0.0, "neighbours_A": {"Ru": [2.59, 2.67, 2.67, 2.67, 2.67, 2.7, 2.7, 2.93, 2.93, 2.93, 2.93, 2.94, 2.94]}, "next_atom_beyond_those_A": 3.74, "Voronoi_volume_A3": 14.8}, "nearest_atom_to_that_site_now_A": 2.52, "Ti_to_that_A": 2.85, "over_the_lowest_form_eV": {"r²SCAN": 1.4}}], "main_hops": [{"hop": 1, "between_forms": ["F", "F"], "atoms_that_move_A": [["Ti", 2.62]], "Ti_at_the_top": {"height_A": 2.03, "neighbours_A": {"Ru": [2.27, 2.37, 2.37]}, "next_atom_beyond_those_A": 2.84, "Voronoi_volume_A3": 17.1, "Bader_charge_e": 1.41}, "top_over_its_two_ends_eV": {"r²SCAN": [1.3, 1.3]}, "top_over_the_lowest_form_eV": {"r²SCAN": 2.13}}, {"hop": 2, "between_forms": ["F", "C"], "atoms_that_move_A": [["Ru", 2.3]], "Ru_at_the_top": {"height_A": 0.94, "neighbours_A": {"Ti": [2.3], "Ru": [2.47, 2.54, 2.54]}, "next_atom_beyond_those_A": 2.83, "Voronoi_volume_A3": 16.6, "Bader_charge_e": -0.19}, "top_over_its_two_ends_eV": {"r²SCAN": [1.35, 1.83]}, "top_over_the_lowest_form_eV": {"r²SCAN": 2.17}}, {"hop": 3, "between_forms": ["B", "E"], "atoms_that_move_A": [["Ru", 2.39]], "Ru_at_the_top": {"height_A": 0.9, "neighbours_A": {"Ti": [2.37], "Ru": [2.4, 2.53, 2.54]}, "next_atom_beyond_those_A": 2.85, "Voronoi_volume_A3": 16.6, "Bader_charge_e": -0.16}, "top_over_its_two_ends_eV": {"r²SCAN": [2.0, 1.47]}, "top_over_the_lowest_form_eV": {"r²SCAN": 2.23}}, {"hop": 4, "between_forms": ["D", "G"], "atoms_that_move_A": [["Ti", 2.82]], "Ti_at_the_top": {"height_A": 1.12, "neighbours_A": {"Ru": [2.36, 2.4, 2.46, 2.69, 2.7, 2.73, 2.74]}, "next_atom_beyond_those_A": 3.21, "Voronoi_volume_A3": 17.2, "Bader_charge_e": 1.42}, "top_over_its_two_ends_eV": {"r²SCAN": [1.63, 0.96]}, "top_over_the_lowest_form_eV": {"r²SCAN": 2.36}}, {"hop": 5, "between_forms": ["C", "G"], "atoms_that_move_A": [["Ru", 2.46]], "Ru_at_the_top": {"height_A": 0.06, "neighbours_A": {"Ti": [2.38], "Ru": [2.42, 2.48, 2.48]}, "next_atom_beyond_those_A": 2.86, "Voronoi_volume_A3": 17.4, "Bader_charge_e": -0.14}, "top_over_its_two_ends_eV": {"r²SCAN": [2.37, 1.31]}, "top_over_the_lowest_form_eV": {"r²SCAN": 2.71}}], "lowest_route_along_[1-210]": {"hops_in_a_repeat": 8, "repeat_A": {"[1-210]": 2.7, "[10-1-1]": 0.0}, "highest_hop": 3, "migration_barrier_eV": {"r²SCAN": 2.23, "PBEsol": 2.28, "RPBE": 2.1}}, "lowest_route_along_[10-1-1]": {"hops_in_a_repeat": 14, "repeat_A": {"[1-210]": 0.0, "[10-1-1]": 6.33}, "highest_hop": 5, "migration_barrier_eV": {"r²SCAN": 2.71, "PBEsol": 2.83, "RPBE": 2.53}}}, {"defect": "Ti as an interstitial, or on a site beside an interstitial Ru atom", "searched": {"PET-MAD": {"starts": 145, "forms": 68, "paths": 1717}, "r²SCAN": {"forms": 20, "paths": 16, "further_tops_looked_at": 22}}, "forms": [{"form": "A", "Ti": {"height_A": 0.02, "neighbours_A": {"Ru": [2.4, 2.44, 2.56, 2.7, 2.71, 2.82, 2.86, 2.9, 2.97, 2.97, 3.02, 3.04, 3.06]}, "next_atom_beyond_those_A": 3.6, "Voronoi_volume_A3": 14.6, "from_the_nearest_Ru_site_A": 0.16, "Bader_charge_e": 1.42}, "Ru_atom_farthest_off_a_site": {"height_A": 0.65, "neighbours_A": {"Ru": [2.25, 2.27, 2.3, 2.47, 2.7, 2.73, 2.73, 2.78]}, "next_atom_beyond_those_A": 2.99, "Voronoi_volume_A3": 13.0, "from_the_nearest_Ru_site_A": 1.48}, "Ti_to_that_A": 4.32, "host_atoms_well_off_their_sites": 2, "over_the_lowest_form_eV": {"r²SCAN": 0.0}}, {"form": "B", "Ti": {"height_A": 1.36, "neighbours_A": {"Ru": [2.66, 2.66, 2.71, 2.71, 2.72, 2.72, 2.77, 2.78, 2.82, 2.82, 2.84, 2.89, 2.9]}, "next_atom_beyond_those_A": 3.61, "Voronoi_volume_A3": 14.7, "from_the_nearest_Ru_site_A": 0.05, "Bader_charge_e": 1.47}, "Ru_atom_farthest_off_a_site": {"height_A": 0.62, "neighbours_A": {"Ru": [2.26, 2.26, 2.33, 2.48]}, "next_atom_beyond_those_A": 2.74, "Voronoi_volume_A3": 13.2, "from_the_nearest_Ru_site_A": 1.5}, "Ti_to_that_A": 2.9, "host_atoms_well_off_their_sites": 2, "over_the_lowest_form_eV": {"r²SCAN": 0.08}}, {"form": "C", "Ti": {"height_A": 0.36, "neighbours_A": {"Ru": [2.25, 2.34, 2.41, 2.61, 2.7, 2.71, 2.73, 2.82]}, "next_atom_beyond_those_A": 3.06, "Voronoi_volume_A3": 13.8, "from_the_nearest_Ru_site_A": 0.64, "Bader_charge_e": 1.35}, "Ru_atom_farthest_off_a_site": {"height_A": 0.61, "neighbours_A": {"Ti": [2.25], "Ru": [2.25, 2.32, 2.48, 2.67, 2.73, 2.73]}, "next_atom_beyond_those_A": 2.82, "Voronoi_volume_A3": 13.0, "from_the_nearest_Ru_site_A": 1.4}, "Ti_to_that_A": 2.25, "host_atoms_well_off_their_sites": 2, "over_the_lowest_form_eV": {"r²SCAN": 0.14}}, {"form": "D", "Ti": {"height_A": 0.79, "neighbours_A": {"Ru": [2.22, 2.3, 2.31, 2.4, 2.55, 2.75, 2.82]}, "next_atom_beyond_those_A": 2.99, "Voronoi_volume_A3": 12.9, "from_the_nearest_Ru_site_A": 1.28, "Bader_charge_e": 1.3}, "host_atoms_well_off_their_sites": 1, "over_the_lowest_form_eV": {"r²SCAN": 0.3}}, {"form": "E", "Ti": {"height_A": 1.14, "neighbours_A": {"Ru": [2.05, 2.2, 2.49, 2.49, 2.51, 2.51]}, "next_atom_beyond_those_A": 2.86, "Voronoi_volume_A3": 12.4, "from_the_nearest_Ru_site_A": 1.14, "Bader_charge_e": 1.2}, "host_atoms_well_off_their_sites": 1, "over_the_lowest_form_eV": {"r²SCAN": 0.67}}, {"form": "F", "Ti": {"height_A": 1.07, "neighbours_A": {"Ru": [2.44, 2.58, 2.59, 2.6, 2.64, 2.64, 2.64, 2.69, 2.7, 2.74, 2.79, 3.08]}, "next_atom_beyond_those_A": 3.64, "Voronoi_volume_A3": 13.3, "from_the_nearest_Ru_site_A": 0.49, "Bader_charge_e": 1.41}, "Ru_atom_farthest_off_a_site": {"height_A": 3.75, "neighbours_A": {"Ru": [2.27, 2.28, 2.33, 2.47, 2.62, 2.66, 2.71, 2.76]}, "next_atom_beyond_those_A": 2.88, "Voronoi_volume_A3": 12.9, "from_the_nearest_Ru_site_A": 1.34}, "Ti_to_that_A": 4.03, "host_atoms_well_off_their_sites": 3, "over_the_lowest_form_eV": {"r²SCAN": 0.69}}], "lowest_form_over_the_lowest_state_of_Ti_here_eV": {"r²SCAN": 3.72, "PBEsol": 4.03, "RPBE": 3.52}, "main_hops": [{"hop": 1, "between_forms": ["D", "E"], "atoms_that_move_A": [["Ti", 1.07]], "Ti_at_the_top": {"height_A": 1.13, "neighbours_A": {"Ru": [2.05, 2.2, 2.49, 2.49, 2.51, 2.51]}, "next_atom_beyond_those_A": 2.86, "Voronoi_volume_A3": 12.4, "Bader_charge_e": 1.2}, "top": "Its higher end, as no barrier was found between the two.", "top_over_its_two_ends_eV": {"r²SCAN": [0.38, 0.0]}, "top_over_the_lowest_form_eV": {"r²SCAN": 0.67}}, {"hop": 2, "between_forms": ["one that isn't listed", "one that isn't listed"], "atoms_that_move_A": [["Ru", 1.73], ["Ru", 1.55], ["Ru", 1.13], ["Ru", 0.85]], "Ru_at_the_top": {"height_A": 0.1, "neighbours_A": {"Ru": [2.27, 2.32, 2.54, 2.56, 2.62, 2.66, 2.67]}, "next_atom_beyond_those_A": 2.93, "Voronoi_volume_A3": 14.1, "Bader_charge_e": -0.01}, "top_over_the_lowest_form_eV": {"r²SCAN": 1.36}}, {"hop": 3, "between_forms": ["one that isn't listed", "F"], "atoms_that_move_A": [["Ru", 1.43], ["Ru", 1.26], ["Ru", 1.23], ["Ru", 1.13]], "Ru_at_the_top": {"height_A": 2.12, "neighbours_A": {"Ru": [2.25, 2.29, 2.35, 2.5, 2.67, 2.77, 2.83], "Ti": [2.37]}, "next_atom_beyond_those_A": 3.14, "Voronoi_volume_A3": 12.8, "Bader_charge_e": -0.22}, "top_over_the_lowest_form_eV": {"r²SCAN": 1.44}}, {"hop": 4, "between_forms": ["C", "F"], "atoms_that_move_A": [["Ru", 1.74], ["Ti", 1.71], ["Ru", 1.45], ["Ru", 1.3], ["Ru", 1.25], ["Ru", 1.12], ["Ru", 0.9]], "Ti_at_the_top": {"height_A": 0.95, "neighbours_A": {"Ru": [2.21, 2.29, 2.3, 2.54, 2.59, 2.6, 2.69, 2.82, 2.83]}, "next_atom_beyond_those_A": 3.33, "Voronoi_volume_A3": 12.6, "Bader_charge_e": 1.25}, "top_over_its_two_ends_eV": {"r²SCAN": [1.3, 0.76]}, "top_over_the_lowest_form_eV": {"r²SCAN": 1.44}}], "lowest_route_along_[1-210]": {"hops_in_a_repeat": 3, "repeat_A": {"[1-210]": 2.7, "[10-1-1]": 0.0}, "highest_hop": 1, "migration_barrier_eV": {"r²SCAN": 0.67, "PBEsol": 0.53, "RPBE": 0.7}}, "lowest_route_along_[10-1-1]": {"hops_in_a_repeat": 16, "repeat_A": {"[1-210]": 0.0, "[10-1-1]": 6.33}, "highest_hop": 4, "migration_barrier_eV": {"r²SCAN": 1.44, "PBEsol": 1.43, "RPBE": 1.38}}}], "result": {"in the perfect crystal": {"carried_in_r²SCAN_by": "Ti in place of Ru, with one Ru vacancy", "activation_energy_eV": {"r²SCAN": 5.06, "PBEsol": 5.33, "RPBE": 4.73}}, "along [1-210]": {"carried_in_r²SCAN_by": "Ti in place of Ru, with one Ru vacancy", "activation_energy_eV": {"r²SCAN": 3.66, "PBEsol": 3.84, "RPBE": 3.46}}, "along [10-1-1]": {"carried_in_r²SCAN_by": "Ti in place of Ru, with one Ru vacancy", "activation_energy_eV": {"r²SCAN": 4.13, "PBEsol": 4.4, "RPBE": 3.89}}, "segregation_energy_eV_negative_if_bound": {"r²SCAN": -0.38, "PBEsol": -0.41, "RPBE": -0.37}, "easiest_top_over_the_lowest_state_in_the_perfect_crystal_eV": {"r²SCAN": 3.28, "PBEsol": 3.44, "RPBE": 3.09}, "easiest_direction_less_the_perfect_crystal_eV": {"r²SCAN": -1.4, "PBEsol": -1.48, "RPBE": -1.26}, "agreement": "The methods agree on the sign. In r²SCAN, PBEsol and RPBE the activation energy is lower along the boundary. They span 0.22 eV, or 15% of the largest.", "with_the_segregation_energy_counted": {"about": "That difference plus the segregation energy is the change in the activation energy of the flux of Ti, while it's dilute and in equilibrium with the perfect crystal. A strongly bound one soon fills its sites, and then gains less.", "easiest_direction_less_the_perfect_crystal_eV": {"r²SCAN": -1.78, "PBEsol": -1.89, "RPBE": -1.63}, "agreement": "The methods agree on the sign. In r²SCAN, PBEsol and RPBE that flux has a lower activation energy along the boundary. They span 0.26 eV, or 14% of the largest."}, "log10_rates": {"about": "The common logarithm of (kT/h) exp(−E/kT), per second, with that activation energy as E. The prefactor is assumed, and entropies and correlation are left out, so it may be off by a few powers of ten.", "at_100_C": {"easiest direction": {"r²SCAN": -36.5, "PBEsol": -39.0, "RPBE": -33.8, "spread": 5.2}, "perfect crystal": {"r²SCAN": -55.4, "PBEsol": -59.1, "RPBE": -51.0, "spread": 8.1}}, "at_400_C": {"easiest direction": {"r²SCAN": -14.3, "PBEsol": -15.6, "RPBE": -12.8, "spread": 2.8}, "perfect crystal": {"r²SCAN": -24.7, "PBEsol": -26.8, "RPBE": -22.3, "spread": 4.5}}}}, "structures": {"of": "Ti in place of Ru, with one Ru vacancy, at the boundary, relaxed in r²SCAN", "cell_A": [[5.4082, 6.3328, 0.0], [-5.4082, 6.3328, 0.0], [0.0, 0.0, 25.3881]], "boundary_at_z_A": 12.69, "symbols": "Ru Ru Ru Ru Ru Ru Ru Ru Ru Ru Ru Ru Ru Ru Ru Ru Ru Ru Ru Ru Ru Ru Ru Ru Ru Ru Ru Ru Ru Ru Ru Ru Ru Ru Ru Ru Ru Ru Ru Ru Ru Ru Ru Ru Ru Ru Ru Ru Ru Ru Ru Ru Ru Ru Ru Ru Ru Ru Ru Ru Ru Ru Ru Ru Ru Ru Ru Ru Ru Ru Ru Ru Ru Ru Ru Ru Ru Ru Ru Ru Ru Ru Ru Ru Ru Ru Ru Ru Ru Ru Ru Ru Ru Ru Ru Ru Ru Ru Ru Ru Ru Ru Ru Ru Ru Ru Ru Ru Ru Ru Ru Ru Ru Ru Ru Ru Ru Ru Ru Ru Ru Ru Ru Ru Ru Ru Ti", "lowest_form_A": [[-2.7, 10.18, 0.0], [-2.7, 7.59, 0.0], [-1.35, 12.03, 1.31], [-1.35, 9.3, 1.95], [-1.35, 9.3, 23.44], [-1.35, 12.03, 24.08], [0.0, 3.85, 0.0], [0.0, 1.26, 0.0], [1.35, 5.7, 1.31], [1.35, 2.97, 1.95], [1.35, 2.97, 23.44], [1.35, 5.7, 24.08], [0.0, 10.18, 0.0], [0.0, 7.59, 0.0], [1.35, 12.03, 1.31], [1.35, 9.3, 1.95], [1.35, 9.3, 23.44], [1.35, 12.03, 24.08], [2.7, 10.18, 0.0], [2.7, 7.59, 0.0], [4.06, 12.03, 1.31], [4.06, 9.3, 1.95], [4.06, 9.3, 23.44], [4.06, 12.03, 24.08], [-2.7, 7.3, 2.93], [-2.7, 11.05, 3.46], [-1.35, 9.06, 4.54], [-1.35, 6.48, 5.04], [-2.7, 10.78, 6.11], [-2.7, 8.19, 6.65], [-1.34, 12.52, 7.69], [-1.35, 9.93, 8.2], [-2.7, 7.93, 9.3], [-2.7, 11.68, 9.78], [-1.4, 9.67, 10.82], [-1.36, 7.0, 11.39], [-1.37, 7.0, 13.99], [-1.4, 9.67, 14.57], [-2.7, 11.68, 15.61], [-2.7, 7.93, 16.09], [-1.35, 9.93, 17.18], [-1.34, 12.52, 17.7], [-2.7, 8.19, 18.74], [-2.7, 10.78, 19.28], [-1.35, 6.47, 20.35], [-1.35, 9.06, 20.84], [-2.7, 11.05, 21.93], [-2.7, 7.3, 22.45], [0.0, 0.97, 2.93], [0.0, 4.72, 3.46], [1.35, 2.73, 4.54], [1.35, 0.14, 5.04], [0.0, 4.46, 6.09], [0.0, 1.86, 6.64], [1.34, 6.19, 7.69], [1.35, 3.6, 8.2], [0.0, 1.59, 9.27], [0.0, 5.35, 9.84], [1.4, 3.34, 10.82], [1.37, 0.67, 11.39], [-0.01, 2.48, 12.7], [0.04, 5.05, 12.69], [1.37, 0.66, 13.99], [1.4, 3.34, 14.57], [0.0, 5.35, 15.56], [0.0, 1.59, 16.12], [1.35, 3.6, 17.18], [1.34, 6.19, 17.7], [0.0, 1.86, 18.75], [0.0, 4.46, 19.29], [1.35, 0.14, 20.35], [1.35, 2.73, 20.84], [0.0, 4.72, 21.93], [0.0, 0.97, 22.46], [0.0, 7.3, 2.93], [0.0, 11.05, 3.46], [1.35, 9.07, 4.54], [1.35, 6.48, 5.04], [0.0, 10.79, 6.09], [0.0, 8.19, 6.64], [1.35, 12.52, 7.68], [1.35, 9.92, 8.18], [0.0, 7.93, 9.27], [-0.0, 11.68, 9.84], [1.37, 9.7, 10.75], [1.37, 6.99, 11.37], [0.02, 8.81, 12.7], [-0.03, 11.39, 12.69], [1.37, 6.98, 14.02], [1.37, 9.7, 14.64], [-0.0, 11.68, 15.56], [0.0, 7.93, 16.12], [1.35, 9.92, 17.21], [1.35, 12.52, 17.7], [0.0, 8.19, 18.75], [0.0, 10.79, 19.29], [1.35, 6.48, 20.35], [1.35, 9.07, 20.85], [0.0, 11.05, 21.93], [0.0, 7.3, 22.46], [2.7, 7.3, 2.93], [2.7, 11.05, 3.45], [4.06, 9.06, 4.54], [4.06, 6.48, 5.04], [2.71, 10.79, 6.09], [2.7, 8.19, 6.64], [4.06, 12.52, 7.68], [4.06, 9.92, 8.18], [2.71, 7.92, 9.26], [2.71, 11.69, 9.8], [4.04, 9.7, 10.75], [4.05, 6.99, 11.37], [2.71, 8.82, 12.69], [2.71, 11.42, 12.69], [4.05, 6.99, 14.02], [4.04, 9.7, 14.64], [2.71, 11.69, 15.59], [2.71, 7.92, 16.12], [4.06, 9.92, 17.21], [4.06, 12.52, 17.7], [2.7, 8.19, 18.75], [2.7, 10.79, 19.29], [4.06, 6.48, 20.35], [4.06, 9.06, 20.85], [2.7, 11.05, 21.94], [2.7, 7.3, 22.46], [-2.7, 11.27, 12.69]], "top_of_the_easiest_route_A": [[-2.7, 10.18, 0.0], [-2.7, 7.59, 0.0], [-1.35, 12.03, 1.31], [-1.35, 9.3, 1.95], [-1.35, 9.3, 23.44], [-1.35, 12.03, 24.08], [0.0, 3.85, 0.0], [0.0, 1.26, 0.0], [1.35, 5.7, 1.31], [1.35, 2.97, 1.95], [1.35, 2.97, 23.44], [1.35, 5.7, 24.08], [0.0, 10.18, 0.0], [0.0, 7.59, 0.0], [1.35, 12.03, 1.31], [1.35, 9.3, 1.95], [1.35, 9.3, 23.44], [1.35, 12.03, 24.08], [2.7, 10.18, 0.0], [2.7, 7.59, 0.0], [4.06, 12.03, 1.31], [4.06, 9.3, 1.95], [4.06, 9.3, 23.44], [4.06, 12.03, 24.08], [-2.7, 7.3, 2.93], [-2.7, 11.06, 3.46], [-1.35, 9.07, 4.54], [-1.35, 6.48, 5.04], [-2.7, 10.79, 6.1], [-2.7, 8.2, 6.64], [-1.35, 12.52, 7.69], [-1.35, 9.94, 8.18], [-2.71, 7.95, 9.3], [-2.68, 11.68, 9.83], [-1.33, 9.69, 10.78], [-1.34, 7.0, 11.36], [-2.71, 11.42, 12.68], [-1.32, 6.93, 14.0], [-1.33, 9.71, 14.63], [-2.72, 11.67, 15.57], [-2.72, 7.95, 16.08], [-1.37, 9.92, 17.21], [-1.36, 12.52, 17.68], [-2.71, 8.19, 18.75], [-2.71, 10.79, 19.28], [-1.35, 6.47, 20.34], [-1.36, 9.06, 20.85], [-2.71, 11.05, 21.93], [-2.7, 7.3, 22.45], [0.0, 0.97, 2.93], [0.0, 4.72, 3.46], [1.35, 2.73, 4.55], [1.36, 0.14, 5.04], [0.0, 4.46, 6.11], [0.0, 1.87, 6.65], [1.37, 6.19, 7.7], [1.36, 3.61, 8.21], [0.02, 1.61, 9.3], [0.0, 5.35, 9.81], [1.33, 3.36, 10.85], [1.33, 0.65, 11.4], [0.01, 5.13, 12.56], [1.35, 0.5, 13.98], [0.6, 2.89, 13.59], [0.07, 5.26, 15.54], [0.01, 1.62, 16.07], [1.35, 3.61, 17.17], [1.34, 6.16, 17.68], [-0.0, 1.86, 18.75], [0.0, 4.46, 19.28], [1.35, 0.14, 20.36], [1.35, 2.73, 20.84], [-0.0, 4.72, 21.93], [-0.0, 0.97, 22.46], [0.0, 7.3, 2.93], [0.0, 11.05, 3.46], [1.36, 9.07, 4.54], [1.36, 6.48, 5.04], [0.0, 10.8, 6.08], [0.0, 8.2, 6.64], [1.36, 12.52, 7.68], [1.36, 9.93, 8.17], [0.0, 7.94, 9.25], [0.0, 11.71, 9.78], [1.35, 9.71, 10.73], [1.35, 7.0, 11.36], [0.1, 8.81, 12.7], [-0.02, 11.38, 12.66], [1.34, 6.93, 13.98], [1.31, 9.71, 14.66], [0.01, 11.71, 15.62], [-0.0, 7.89, 16.11], [1.34, 9.91, 17.22], [1.35, 12.52, 17.72], [-0.0, 8.18, 18.75], [-0.01, 10.79, 19.3], [1.35, 6.47, 20.35], [1.35, 9.06, 20.84], [-0.0, 11.05, 21.94], [-0.0, 7.3, 22.45], [2.7, 7.3, 2.93], [2.71, 11.05, 3.46], [4.06, 9.07, 4.54], [4.06, 6.48, 5.04], [2.71, 10.8, 6.1], [2.71, 8.2, 6.64], [4.06, 12.52, 7.69], [4.07, 9.93, 8.22], [2.72, 7.93, 9.27], [2.72, 11.69, 9.83], [4.13, 9.65, 10.85], [4.07, 7.0, 11.39], [2.66, 8.81, 12.7], [2.74, 11.4, 12.64], [4.1, 7.03, 13.99], [3.93, 9.73, 14.68], [2.67, 11.7, 15.61], [2.69, 7.92, 16.12], [4.05, 9.92, 17.22], [4.05, 12.53, 17.67], [2.69, 8.19, 18.75], [2.7, 10.79, 19.3], [4.05, 6.47, 20.34], [4.05, 9.06, 20.84], [2.7, 11.05, 21.94], [2.7, 7.3, 22.46], [-2.64, 8.78, 12.76]]}, "notes_on_the_results": {"doubts": ["For Ti as an interstitial, or on a site beside an interstitial Ru atom, at the boundary: in this narrow cell it can travel through its periodic image, by a closed row of displaced atoms or by leaving a part of itself behind, which is no lone defect's route. Such forms, and the hops whose proposed paths do so, were set aside. ", "For Ti as an interstitial, or on a site beside an interstitial Ru atom, at the boundary: its highest hop along [10-1-1] moves 7 atoms at once, by 9.5 Å in all, in a cell only 8.3 Å wide, so its barrier may depend on that width."]}, "run_times": ["search for forms and paths on the learned potential PET-MAD, 29 runs (95 to 129 atoms): 2 to 3,744 s each on 8 vCPUs (AMD EPYC, Intel Xeon).", "search for forms and paths on the learned potential PET-MAD, 3 runs (127 to 129 atoms): 869 to 6,364 s each on 16 vCPUs (AMD EPYC, Intel Xeon).", "r²SCAN relaxations of forms, paths and saddles in the DFT code, 99 runs (95 to 129 atoms): 154 to 6,768 s each on 8 vCPUs (AMD EPYC, AMD EPYC 9755, Intel Xeon).", "r²SCAN single point, with a search for lower electronic states, in the DFT code, 23 runs (127 to 129 atoms): 42 to 68 s each on one H100.", "PBEsol stresses of the perfect crystal, for its lattice, in the DFT code (2 atoms): 13 s on 16 vCPUs (AMD EPYC).", "PBEsol single point, with a search for lower electronic states, in the DFT code, 8 runs (127 to 129 atoms): 21 to 34 s each on one H100.", "RPBE stresses of the perfect crystal, for its lattice, in the DFT code (2 atoms): 13 s on 16 vCPUs (AMD EPYC).", "RPBE single point, with a search for lower electronic states, in the DFT code, 8 runs (127 to 129 atoms): 21 to 37 s each on one H100.", "r²SCAN single point, with a search for lower electronic states, in the DFT code (128 atoms): 682 s on 16 vCPUs (AMD EPYC).", "PBEsol single point, with a search for lower electronic states, in the DFT code (128 atoms): 284 s on 16 vCPUs (AMD EPYC).", "RPBE single point, with a search for lower electronic states, in the DFT code (128 atoms): 331 s on 16 vCPUs (AMD EPYC).", "r²SCAN single point, with a search for lower electronic states, in the DFT code, 8 runs (95 to 96 atoms): 522 to 679 s each on 8 vCPUs (AMD EPYC).", "PBEsol single point, with a search for lower electronic states, in the DFT code, 4 runs (95 to 96 atoms): 238 to 292 s each on 8 vCPUs (AMD EPYC).", "RPBE single point, with a search for lower electronic states, in the DFT code, 4 runs (95 to 96 atoms): 251 to 328 s each on 8 vCPUs (AMD EPYC)."]}